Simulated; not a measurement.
{"what": "The passage of one Hf atom through monolayer 1H-MoS₂ with Nb in place of one Mo.", "series": ["Metals through monolayer 1H-MoS₂ with Nb in place of one Mo (the metal changes)", "Hf through openings in monolayer 1H-MoS₂ (the opening changes)"], "method": "Plane-wave PAW DFT in our DFT code, with a smooth cutoff about 450 eV, Gaussian smearing of 0.01 eV, a dipole correction and a search for lower electronic states at each minimum and top. Structures, and every value that names no other method, are from r²SCAN+rVV10 on Γ alone, at its own lattice constant. The values of HSE06+rVV10, rev-vdW-DF2, RPBE are single points at those structures, and not their own minima or saddles. HSE06's rVV10 has our DFT code's own fitted damping. RPBE has no dispersion. Each value under energies includes the change that r²SCAN+rVV10 gave on a Γ-centred 3×3 k-mesh. The periodic cell is neutral, with one guest, and the sheet free-standing, with no substrate, metal film or field. Energies are static, with no zero-point or thermal terms, and with collinear spin and no spin–orbit coupling.", "search": "The learned potential PET-MAD-S 1.6 proposed the structures: it dropped the atom on up to ten spots of each face (or of one, where they're alike) and put it at 16 random places in the sheet, all within 2.4 Å of the defect's middle, and relaxed 13 ways through, of which 3 had their minima relaxed in DFT. The minima and tops given here were then relaxed in r²SCAN+rVV10, with every atom free and the cell fixed, the tops by a climbing elastic band. The atom was also dropped into the widest channel in r²SCAN+rVV10 itself. The path is the lowest over all those hops, which may be joined through copies by symmetry. Hops that looked far lower than the highest weren't climbed. No path was tried on which the atom stays behind in place of one of the sheet's, so a lower route may exist. The landings and the path were chosen on the coarser k-mesh. In choosing the deepest minimum, two more within 0.15 eV of the lowest were also compared on the finer one.", "lab_check": "The barriers are unchecked, as we found no measured one for a metal's passage through a known opening. Against related measurements, mostly on supported sheets or bulk crystals, r²SCAN+rVV10 missed two of our marks. Taking a top under the free atom's energy plus 0.3 eV as passable, it gave 4 of 5 reported outcomes (3 of them inferred with DFT's help), but not the only one that was blocked, Au at bilayer silica. For K on graphene it gave a binding 46% (0.46 eV) stronger, and a height just over 7% lower, than those on graphite, against marks of 25% and 7%. It met our marks on 6 bond lengths in graphene's holes (1.2% off on average; 4 are EXAFS fits of N-doped carbon powders) and on adatoms' sites and magnetism (5 of 6 right, but not Co's site).", "known_errors": "The search can miss a lower path or minimum. A second one, with other random starts and twice the effort, moved 5 of 58 random cases' barriers by over 0.1 eV: one down by 0.4 eV (53%), and four up by 8 to 14%. Another learned potential led DFT to a barrier over 0.1 eV lower in 2 of 27 (by 4 to 5%), and to such a deeper minimum in 1 of 28 (by 7% of its binding). Cells about twice as large moved 10 barriers by 0.05 eV on average (1.5% of their mean, but 45% of the smallest), and their binding energies by up to 7%, though the cases that depend most on the k-mesh weren't among them. In 4 cases VASP, on the same structures, differed by up to 0.02 eV in the barrier (at most 8%) and up to 0.13 eV in the binding energy (29% of that one).", "definitions": "A minimum counts if the guest has pulled none of the sheet's atoms from its place and lies within 3.2 Å of the defect's axis, or else only where no other was found. A landing is the lowest such one that an atom dropped from that side relaxed into, which can lie within the sheet, or at which the proposed paths stopped at over 2.1 Å from the middle on that side, if the way from there has the same top. A barrier is the path's top over that landing, so it leaves out the energy to get away again afterwards. The binding energy is the free atom's and the empty sheet's, less that of the deepest minimum that counts, which needn't lie on the path. A height is over the sheet's middle plane, as that lies about the atom. The solid metal is hcp Hf.", "empty_sheet": {"cell": "Mo26S54Nb1", "unstrained_lattice_constant_A": 3.172, "faces_are_alike": true, "widest_straight_channel_radius_to_the_nuclei_A": 1.82, "cell_moment_muB": {"r²SCAN+rVV10": 1.0, "HSE06+rVV10": 1.0, "rev-vdW-DF2": 1.0, "RPBE": 1.0}, "highest_filled_and_lowest_empty_level_from_the_upper_vacuum_eV": {"r²SCAN+rVV10": [-6.12, -5.98], "HSE06+rVV10": [-6.37, -6.03]}, "about": "This is the lowest form that was found from starts near the plain cut. One whose atoms have hopped to other sites could be lower.", "largest_move_as_the_opening_relaxed_A": 0.05}, "free_atom_moment_muB": {"r²SCAN+rVV10": 2.0, "HSE06+rVV10": 2.0, "rev-vdW-DF2": 2.0, "RPBE": 2.0}, "outcome": "A trap lies on the path, out of which the atom has to climb about 3.6 eV in r²SCAN+rVV10, more than the barrier from above. In r²SCAN+rVV10 the cell's moment is 3 μB at the upper landing and 1 at the top, so the barrier assumes that the spin changes freely on the way.", "energies": {"barrier_from_above_eV": {"r²SCAN+rVV10": 2.79, "HSE06+rVV10": 2.21, "rev-vdW-DF2": 2.84, "RPBE": 3.19}, "binding_energy_eV": {"r²SCAN+rVV10": 4.47, "HSE06+rVV10": 4.47, "rev-vdW-DF2": 4.23, "RPBE": 3.58}, "top_over_the_free_atom_eV": {"r²SCAN+rVV10": -1.68, "HSE06+rVV10": -2.27, "rev-vdW-DF2": -1.39, "RPBE": -0.39}, "deepest_minimum_over_the_solid_metal_eV": {"r²SCAN+rVV10": 2.22}, "top_over_the_solid_metal_eV": {"r²SCAN+rVV10": 5.01}, "deepest_minimum_over_an_adatom_on_the_perfect_sheet_eV": {"r²SCAN+rVV10": -1.67, "HSE06+rVV10": -1.84, "rev-vdW-DF2": -1.61, "RPBE": -1.64}, "top_over_an_adatom_on_the_perfect_sheet_eV": {"r²SCAN+rVV10": 1.12, "HSE06+rVV10": 0.37, "rev-vdW-DF2": 1.23, "RPBE": 1.54}}, "agreement": {"barrier_from_above": "The 4 functionals span 0.98 eV (35% of r²SCAN+rVV10's value), and agree on the sign.", "binding_energy": "The 4 functionals span 0.89 eV (20% of r²SCAN+rVV10's value), and agree on the sign.", "top_over_the_free_atom": "The 4 functionals span 1.88 eV (112% of r²SCAN+rVV10's value), and agree on the sign."}, "landing_from_above": {"height_A": 3.23, "nearest_neighbours_A": {"S": [2.49, 2.49, 2.49], "Nb": [3.26]}, "guest_hirshfeld_moment_muB": 1.87, "guest_bader_charge_e": 1.17, "largest_move_of_a_sheet_atom_A": 0.03, "cell_moment_muB": {"r²SCAN+rVV10": 3.0, "HSE06+rVV10": 3.0, "rev-vdW-DF2": 3.0, "RPBE": 3.0}, "highest_filled_and_lowest_empty_level_from_the_upper_vacuum_eV": {"r²SCAN+rVV10": [-4.69, -4.05], "HSE06+rVV10": [-4.8, -3.93]}}, "top_of_the_path": {"height_A": 0.54, "nearest_neighbours_A": {"S": [2.29, 2.39, 2.6, 2.62], "Mo": [2.5, 2.83, 3.34, 3.38], "Nb": [2.86]}, "guest_hirshfeld_moment_muB": 0.19, "guest_bader_charge_e": 1.72, "sheet_bonds_opened": ["Mo–Nb from 3.20 to 4.92 Å", "Mo–S from 2.40 to 4.70 Å", "Mo–S from 2.40 to 3.87 Å"], "sheet_bonds_made": ["Mo–S from 3.96 to 2.46 Å", "Mo–S from 3.96 to 2.48 Å"], "largest_move_of_a_sheet_atom_A": 1.66, "cell_moment_muB": {"r²SCAN+rVV10": 1.0, "HSE06+rVV10": 1.0, "rev-vdW-DF2": 1.0, "RPBE": 1.0}, "highest_filled_and_lowest_empty_level_from_the_upper_vacuum_eV": {"r²SCAN+rVV10": [-5.73, -5.1], "HSE06+rVV10": [-6.02, -4.92]}, "energy_of_bending_the_sheet_alone_eV": 7.86}, "lower_minimum_with_an_atom_of_the_sheet_out_of_its_place": {"under_the_deepest_that_counts_eV": 1.0, "height_A": 2.37, "from_the_axis_A": 4.34, "nearest_neighbours_A": {"S": [2.21, 2.55, 2.58], "Mo": [2.9, 2.91, 3.46]}, "sheet_bonds_opened": ["Mo–S from 2.40 to 4.63 Å", "Mo–S from 2.40 to 4.79 Å", "Mo–S from 2.40 to 4.85 Å"]}, "path": {"about": "From above to below, in r²SCAN+rVV10, without the finer mesh. Energies count from the landing from above, and the images' include the smearing's entropy.", "steps": [{"minimum_eV": 0.0, "height_A": 3.23, "nearest_neighbours_A": {"S": [2.49, 2.49, 2.49], "Nb": [3.26]}}, {"hop": "not climbed, as it looked far lower than the highest"}, {"minimum_eV": 0.12, "height_A": 2.74, "nearest_neighbours_A": {"S": [2.28, 2.32, 2.32], "Mo": [3.29, 3.29], "Nb": [3.35]}}, {"hop": "not climbed, as it looked far lower than the highest"}, {"minimum_eV": -0.82, "height_A": 2.39, "nearest_neighbours_A": {"S": [2.21, 2.59, 2.61], "Nb": [2.92], "Mo": [2.93, 3.45]}}, {"hop": "climbed", "top_eV": 2.74, "images_height_A": [2.39, 2.36, 2.24, 2.46, 2.35, 1.62, 1.16, 0.54, -0.0], "images_eV": [-0.82, -0.64, 0.02, 0.33, 0.34, 1.64, 2.11, 2.74, 2.59], "images_cell_moment_muB": [1.0, 1.0, 1.0, 1.0, 1.0, 1.0, 1.0, 1.0, 1.0]}, {"minimum_eV": 2.59, "height_A": -0.0, "nearest_neighbours_A": {"S": [2.34, 2.34, 2.82, 2.83, 2.83, 2.83], "Mo": [2.42, 2.82, 3.29, 3.3], "Nb": [2.83]}}, {"hop": "climbed", "top_eV": 2.74, "images_height_A": [-0.0, -0.54, -1.16, -1.59, -2.36, -2.46, -2.23, -2.34, -2.39], "images_eV": [2.59, 2.74, 2.14, 1.61, 0.34, 0.46, -0.05, -0.57, -0.82], "images_cell_moment_muB": [1.0, 1.0, 1.0, 1.0, 1.0, 1.0, 1.0, 1.0, 1.0], "its_dips_relaxed": [{"minimum_eV": 0.13, "height_A": -2.52, "nearest_neighbours_A": {"S": [2.28, 2.43, 2.43], "Mo": [2.69]}}]}, {"minimum_eV": -0.82, "height_A": -2.39, "nearest_neighbours_A": {"S": [2.21, 2.59, 2.61], "Nb": [2.92], "Mo": [2.93, 3.45]}}, {"hop": "not climbed, as it looked far lower than the highest"}, {"minimum_eV": 0.12, "height_A": -2.74, "nearest_neighbours_A": {"S": [2.28, 2.32, 2.32], "Mo": [3.29, 3.29], "Nb": [3.35]}}, {"hop": "not climbed, as it looked far lower than the highest"}, {"minimum_eV": 0.0, "height_A": -3.23, "nearest_neighbours_A": {"S": [2.49, 2.49, 2.49], "Nb": [3.26]}}], "crosses_this_far_from_the_axis_A": 2.6, "higher_paths_tops_eV": [2.76, 3.58]}, "structures": {"about": "Cartesian positions in Å, from r²SCAN+rVV10, of the guest and of 24 of the sheet's atoms about its way.", "cell": [[14.276, 8.242, 0.0], [-14.276, 8.242, 0.0], [0.0, 0.0, 17.0]], "empty": ["Mo 3.20 -0.01 0.00", "S -3.17 1.83 1.55", "S -3.17 1.83 -1.55", "Nb 0.00 0.00 0.00", "S 1.63 -0.94 1.56", "S 1.63 -0.94 -1.56", "Mo -1.59 2.78 0.00", "S 0.00 1.88 1.56", "S 0.00 1.88 -1.56", "Mo 1.59 2.78 0.00", "Mo 0.00 -5.49 0.00", "Mo -1.61 -2.77 0.00", "S 0.00 -3.66 1.55", "S 0.00 -3.66 -1.55", "Mo 1.61 -2.77 0.00", "S 3.19 -3.68 1.55", "Mo -4.78 -2.76 0.00", "S -3.19 -3.68 1.55", "S -3.19 -3.68 -1.55", "S -4.78 -0.92 1.55", "S -4.78 -0.92 -1.55", "Mo -3.20 -0.01 0.00", "S -1.63 -0.94 1.56", "S -1.63 -0.94 -1.56"], "landing_from_above": ["Hf 0.00 0.00 3.23", "Mo 3.20 0.01 0.00", "S -3.19 1.84 1.56", "S -3.18 1.84 -1.56", "Nb 0.00 0.00 -0.03", "S 1.62 -0.94 1.59", "S 1.63 -0.94 -1.57", "Mo -1.61 2.76 0.00", "S 0.00 1.88 1.59", "S 0.00 1.88 -1.57", "Mo 1.61 2.76 0.00", "Mo 0.00 -5.50 0.00", "Mo -1.59 -2.78 0.00", "S 0.00 -3.68 1.56", "S 0.00 -3.67 -1.56", "Mo 1.59 -2.78 0.00", "S 3.18 -3.68 1.56", "Mo -4.76 -2.75 0.00", "S -3.18 -3.68 1.56", "S -3.18 -3.67 -1.56", "S -4.78 -0.92 1.56", "S -4.77 -0.92 -1.56", "Mo -3.20 0.01 0.00", "S -1.63 -0.94 1.59", "S -1.63 -0.94 -1.57"], "top_of_the_path": ["Hf -1.61 -2.05 0.66", "Mo 3.19 0.01 0.03", "S -3.23 2.06 1.63", "S -3.18 1.91 -1.51", "Nb 0.09 0.19 0.15", "S 1.68 -0.90 1.65", "S 1.58 -0.87 -1.50", "Mo -1.60 2.86 0.04", "S 0.04 2.09 1.66", "S 0.00 1.94 -1.53", "Mo 1.59 2.85 0.01", "Mo 0.44 -5.72 -0.08", "Mo -1.57 -4.42 -0.11", "S 0.11 -3.80 1.57", "S 0.16 -3.77 -1.60", "Mo 1.64 -2.72 0.04", "S 3.23 -3.69 1.55", "Mo -4.83 -2.70 0.04", "S -3.30 -3.81 1.57", "S -3.32 -3.72 -1.57", "S -4.83 -0.88 1.64", "S -4.73 -0.85 -1.47", "Mo -3.26 0.20 0.16", "S -1.63 -0.30 2.14", "S -1.61 -0.76 -1.35"]}, "run_times": ["relaxation with r²SCAN+rVV10 in our DFT code (3 atoms): 6 s on 8 vCPUs (AMD EPYC).", "starting structures, relaxed by the learned potential PET-MAD-S 1.6 (81 atoms): 45 s on 4 vCPUs (AMD EPYC).", "r²SCAN+rVV10 relaxations in our DFT code, with searches for lower electronic states, 23 runs (81 to 82 atoms): 160 to 839 s each on 16 vCPUs (AMD EPYC, Intel Xeon).", "a search for resting places and paths, by the learned potential PET-MAD-S 1.6 (82 atoms): 2,247 s on 8 vCPUs (AMD EPYC).", "r²SCAN+rVV10 climbing elastic band in our DFT code, with a search for lower electronic states at its top, 4 runs (82 atoms): 1,273 to 4,278 s each on 16 vCPUs (AMD EPYC, Intel Xeon).", "single points in our DFT code, with searches for lower electronic states, by r²SCAN+rVV10, rev-vdW-DF2, RPBE, 6 runs (1 to 82 atoms): 75 to 1,816 s each on 16 vCPUs (AMD EPYC, Intel Xeon, Intel Xeon 6975P-C).", "HSE06+rVV10 single point in our DFT code, started from r²SCAN+rVV10's, with searches for lower electronic states, 2 runs (82 atoms): 30 s each on one H100.", "single points in our DFT code, with searches for lower electronic states, by r²SCAN+rVV10 (81 atoms): 798 s on 16 vCPUs (Intel Xeon).", "HSE06+rVV10 single point in our DFT code, started from r²SCAN+rVV10's, with searches for lower electronic states, 2 runs (1 to 81 atoms): 18 to 78 s each on one H200.", "r²SCAN+rVV10 relaxation of the solid metal in our DFT code (2 atoms): 29 s on 8 vCPUs (AMD EPYC)."]}